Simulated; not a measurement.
{"step": "Mo(NH3)F4* → Mo(NH3)F3* + F*", "face": "β-Mo₂N(001)", "about": "Part of a network of reactions for the thermal atomic layer deposition of Mo2N on itself. The slab was cut from the crystal at rev-vdW-DF2's lattice (a = 4.244, c = 7.987 Å), and is 10.3 Å thick, with its lowest 67% of atoms held and Mo and N outermost. In rev-vdW-DF2 it had the lowest surface energy of 12 endings with the film's own formula, of 8 low-index faces that aren't polar, each in its smallest cell. In rev-vdW-DF2's tests of this slab with Cl, CO and an adatom, a finer k-mesh than the energies' moved an energy of adsorption by up to 0.03 eV (1.3%), a wider cell (where the site was the same) by 0.01 eV (0.4%), and more held layers by 0.01 eV (0.6%), where the percentages are of those energies' mean size. In rev-vdW-DF2 3.5% of the bulk crystal's phonon modes are imaginary, down to 125i cm⁻¹, so it may distort, though this slab didn't. By that functional's static energies this ending would take up more N wherever the film is stable, so a lone fragment here binds to a face that would probably be partly covered. Vibrations are taken on a rigid slab, so by the reduced mass the stretch of a bond to one of its N, other than H's, can be a quarter or more too low. The film is taken to be this form of the crystal, though it may grow in another, or be amorphous.", "method": "Plane-wave PAW DFT in our DFT code. rev-vdW-DF2 made the structures and vibrations, from starts that learned potentials proposed, and r²SCAN+rVV10, optB88-vdW and RPBE are single points on those structures. optB88-vdW is close kin to rev-vdW-DF2, so their agreement shows little, and RPBE has no dispersion, so it binds large fragments too weakly. A star marks what is adsorbed. Each fragment is alone in its cell on a clean face, where a film that grows is crowded and rough. Energies are electronic, with no zero-point energy unless they say so. The slab is Mo72N36, with its lowest 72 atoms held, in a cell of 1.08 nm² by 27.5 Å, with a dipole correction. Its k-mesh is 2×2 shifted for structures and 3×3 shifted for energies, which are extrapolated from a Gaussian smearing of 0.2 eV. Each energy had a search for lower electronic states. rev-vdW-DF2's also tested for a magnet, and the other methods have spin only where it found one. Wavenumbers are with the slab held still, so by the reduced mass the stretch of a bond to one of its atoms is too low, by up to about half where that atom is much the lighter. Reactants and products are each at their lowest found, and apart, from runs that aren't among those timed here. Atoms count as bonded within 1.22 times the sum of their covalent radii plus 0.1 Å, and hollows of different stacking aren't told apart.", "search": "The learned potential PET-MAD began 18 scans and 40 guesses with the bonds half made, and refined the lowest, which it also tried at 24 other places. Another learned potential climbed from 32 copies of the lowest tops. DFT tried 1 of the lowest paths, and a lower one may exist. Moves between sites and conformers are taken to be faster than the step. One calculator jumped between all these structures, which is the likely cause of any warning on its trajectory's energy.", "known_errors": ["Against 15 barriers of small molecules on Ru, Rh, Ir and NiAl, derived from measurements (three are those of functionals that match molecular beams, one of them RPBE), the mean absolute error was 0.41 eV (46% of the mean size) in rev-vdW-DF2, 0.50 (55%) in r²SCAN+rVV10, 0.35 (39%) in optB88-vdW and 0.16 (18%) in RPBE. On average rev-vdW-DF2 put the 7 from the gas 0.56 eV (77%) too low, the 5 splittings on the surface 0.29 eV (31%) too low and the 3 recombinations 0.28 eV (22%) too high. In rev-vdW-DF2, 29 differences between them of over 0.2 eV (0.87 on average) were 58% off, and 86% had the right sign. So rev-vdW-DF2 missed our pass mark (0.2 eV and 25%, with differences under 50% off and 85% right in sign). RPBE met it. Trends between faces are barely tested. No measured case had a halogen, a precursor or a large ligand, or was on Mo or a silicide.", "In all 26 whole reactions that were checked against tabulated enthalpies (of metal halides, carbonyls and RuO₄), all four methods put the way from the gaseous precursor to the film too far uphill, by a mean 1.6 to 1.9 eV a molecule (47% to 57% of the mean size). Their spread doesn't show this error, and how it's shared among the steps is unknown.", "A random 162 steps were searched again on PET-MAD alone, about three times as hard and from another seed. In rev-vdW-DF2 its top was over 0.1 eV lower (about 14% of a typical barrier) in 24, and that much higher in 11. Only 10 of the lower ones were converged saddles that lead to the products, and those were at most 0.5 eV lower.", "As a test of the program alone, VASP made r²SCAN+rVV10 single points on the same structures for 1099 steps of smaller fragments without spin. Its barriers differed from our DFT code's by a mean 0.004 eV (0.6% of their mean size), and by at most 0.03."], "outcome": "The top is a saddle that was converged on DFT's forces, with a negative curvature along its mode. DFT relaxations from its two sides gave the structures before and after it. Those could stop at 0.05 eV/Å, so either may be a shelf and no true minimum.", "top_above_the_reactants_eV": {"r²SCAN+rVV10": 1.44, "optB88-vdW": 1.05, "RPBE": 1.05}, "reaction_energy_eV": {"rev-vdW-DF2": 0.3, "r²SCAN+rVV10": 0.6, "optB88-vdW": 0.29, "RPBE": 0.24, "range": "0.36 eV, 101% of their mean size (0.31 eV without RPBE)", "signs": "agree"}, "rates": {"about": "By transition-state theory, at kT/h over the highest in free energy of the top and the two sides, with no tunnelling, diffusion or count of equivalent paths. Where two fragments meet, a constant is per site, and is to be multiplied by both coverages. The adsorbate's atoms vibrate harmonically on a rigid slab, with imaginary modes and those under 50 cm⁻¹ raised to that, which understates the entropy of what is loosely bound.", "°C": [200, 300, 400], "forward": {"rev-vdW-DF2_zero_point_change_to_the_top_eV": -0.03, "rev-vdW-DF2_prefactor_over_the_top_at_300_°C_per_s": "5.1e+12", "log10_rate_constant_per_s": {"rev-vdW-DF2": [1.6, 3.5, 4.9], "r²SCAN+rVV10": [-2.3, 0.3, 2.2], "optB88-vdW": [1.9, 3.8, 5.2], "RPBE": [1.9, 3.8, 5.1], "range": [4.2, 3.5, 3.0], "range_without_RPBE": [4.2, 3.5, 3.0]}}, "backward": {"rev-vdW-DF2_zero_point_change_to_the_top_eV": -0.01, "rev-vdW-DF2_prefactor_over_the_top_at_300_°C_per_s": "8.8e+11", "log10_rate_constant_per_s": {"rev-vdW-DF2": [3.8, 5.2, 6.2], "r²SCAN+rVV10": [3.1, 4.6, 5.7], "optB88-vdW": [3.9, 5.3, 6.3], "RPBE": [3.4, 4.9, 6.0], "range": [0.8, 0.7, 0.6], "range_without_RPBE": [0.8, 0.7, 0.6]}}}, "in_rev-vdW-DF2": {"apart": {"Mo(NH3)F4*": "Mo to 4 Mo; F to 1 Mo (×4)", "Mo(NH3)F3*": "Mo to 4 Mo; F to 1 Mo (×3)", "F*": "F to 1 Mo"}, "along_the_path": {"before": {"eV_against_the_top_on_the_structures_mesh": -1.06, "parting_Mo1–F3_Å": 2.05, "bonded": "Mo to 4 Mo; F to 1 Mo (×4)"}, "top": {"eV_against_the_top_on_the_structures_mesh": 0.0, "parting_Mo1–F3_Å": 2.75, "bonded": "Mo to 4 Mo; F to 1 Mo (×4)"}, "after": {"eV_against_the_top_on_the_structures_mesh": -0.91, "parting_Mo1–F3_Å": 4.12, "bonded": "Mo to 4 Mo; F to 1 Mo (×4)"}}, "at_the_top": {"bonds_to_the_slab_Å": {"Mo1–Mo(s)": [2.41, 2.75, 2.75, 2.97], "F2–Mo(s)": [2.1], "F3–Mo(s)": [2.09], "F4–Mo(s)": [2.12], "F5–Mo(s)": [2.12]}, "own_bonds_Å": {"Mo1–F2": 2.14, "Mo1–F4": 2.05, "Mo1–F5": 2.05, "Mo1–N6": 2.25, "N6–H7": 1.02, "N6–H8": 1.03, "N6–H9": 1.02}, "bader_charge_e": -1.39, "bader_charges_e": {"Mo1": 1.27, "F2": -0.69, "F3": -0.75, "F4": -0.69, "F5": -0.69, "N6": -1.06, "H7": 0.39, "H8": 0.44, "H9": 0.39}, "work_function_eV": {"clean": 4.15, "with_it": 3.45}, "d_band_centre_of_the_bonded_atoms_when_clean_eV": -0.3, "largest_move_of_a_slab_atom_Å": 0.32, "wavenumbers_cm-1": "178i 76 88 95 131 150 168 177 196 203 218 274 325 331 344 366 380 453 468 611 621 1134 1577 1607 3279 3421 3474", "structure_Å": "Mo1 0.00 0.00 1.57; F2 1.51 1.50 1.83; F3 -1.93 -1.94 1.83; F4 -1.34 1.52 1.88; F5 1.52 -1.35 1.88; N6 -0.51 -0.51 3.70; H7 0.26 -0.91 4.23; H8 -1.23 -1.23 3.53; H9 -0.92 0.27 4.23; Mo(s) -1.27 -1.26 -0.04; Mo(s) 1.66 1.64 -0.26; Mo(s) -1.29 1.62 -0.23; Mo(s) 1.61 -1.31 -0.24"}}, "doubts": ["Some of these results are doubtful; see the notes after them."], "notes_on_the_results": {"doubts": ["Mo(NH3)F4* has a moment in r²SCAN+rVV10 that differs from rev-vdW-DF2's by over 2 μB, so that energy may include the slab's own magnetism."]}, "run_times": ["a search for a fragment's poses with the learned potential PET-MAD (117 atoms): 941 s on 16 vCPUs (Intel Xeon).", "a search for a step's saddles with the learned potential PET-MAD (117 atoms): 1,745 s on 16 vCPUs (AMD EPYC).", "rev-vdW-DF2 search for a saddle and its ends in our DFT code, with the learned potential PET-MAD choosing the steps, 2 runs (117 atoms): 418 to 3,720 s each on 16 vCPUs (AMD EPYC, Intel Xeon).", "rev-vdW-DF2 relaxation of a slab in our DFT code (108 atoms): 56 s on 16 vCPUs (AMD EPYC).", "rev-vdW-DF2 single point on a slab in our DFT code, with a search for lower electronic states, 2 runs (108 atoms): 31 to 1,487 s each on 16 vCPUs (AMD EPYC, Intel Xeon).", "r²SCAN+rVV10 single point on a slab in our DFT code, with a search for lower electronic states, 2 runs (108 to 117 atoms): 227 to 332 s each on 16 vCPUs (AMD EPYC).", "optB88-vdW single point on a slab in our DFT code, with a search for lower electronic states, 2 runs (108 to 117 atoms): 95 to 157 s each on 16 vCPUs (Intel Xeon).", "RPBE single point on a slab in our DFT code, with a search for lower electronic states, 2 runs (108 to 117 atoms): 122 to 262 s each on 16 vCPUs (Intel Xeon).", "searches for saddles and their ends with a learned potential, and not DFT (117 atoms): 30 s on one shared H100.", "rev-vdW-DF2 single point on a slab in our DFT code, with a search for lower electronic states (117 atoms): 978 s on 32 vCPUs (Intel Xeon).", "rev-vdW-DF2 force constants of an adsorbate by finite differences in our DFT code, 2 runs (117 atoms): 1,127 to 2,588 s each on 16 vCPUs (AMD EPYC, Intel Xeon)."]}